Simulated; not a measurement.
{"formula": "Rb2MgBr4", "space_group": "P2_1/m", "property": "Bader charges", "method": {"name": "r²SCAN+rVV10, with Bader's analysis of the density", "program": "our DFT code", "known_error": "In our tests on over 100 crystals, our DFT code's and VASP's mean charges of an element differed by 0.01 e in the median, and by about 0.3 e at most, in perchlorates, where our DFT code's match a calculation with all the electrons."}, "notes": ["A Bader charge is not an oxidation state: in a salt it's usually smaller, and in an alloy it also counts how the atoms share the space.", "Our own script averages the atoms' charges, and gives any maximum of the density on a bond between two like atoms of a non-metal or metalloid to those atoms.", "The remaining notes are on the crystal's structure and ground state.", "The gap of a halide in r²SCAN+rVV10 is typically 25 to 35% too narrow, by our tests."], "caution": "The crystal's structure or ground state is in some doubt; see the notes after the results.", "values": {"mean_charges_e": {"Rb": 0.86, "Mg": 1.68, "Br": -0.85}, "mean_basin_volumes_Å3": {"Rb": 29.2, "Mg": 6.2, "Br": 45.3}}, "structure": {"cell": {"a": 7.266, "b": 7.51, "c": 9.684, "beta": 110.04}, "sites": [["Rb", "2e", 0.1932, 0.25, 0.0374], ["Rb", "2e", 0.2989, 0.25, 0.5837], ["Mg", "2e", 0.7919, 0.25, 0.2155], ["Br", "2e", 0.5716, 0.25, 0.3604], ["Br", "2e", 0.6221, 0.25, 0.9433], ["Br", "4f", -0.019, 0.0068, 0.722]], "relaxed_in": "r²SCAN+rVV10", "starting_structure": "a calculated one from the Alexandria database"}, "ground_state": {"method": "r²SCAN+rVV10", "program": "our DFT code", "energy_above_hull_meV_per_atom": 23, "magnetic_order": "none"}, "notes_on_the_results": {"notes": ["The remaining notes are on the crystal's structure and ground state.", "Another structure of this formula, one built by analogy with a form of Rb₂MgCl₄, in space group I4/mmm, lies 14 meV per atom below the crystal."]}, "run_times": {"this_property": ["Our DFT code, r²SCAN+rVV10 single point with Bader charges (14 atoms, 80 k-points): 6 s on 16 vCPUs (AMD EPYC)."]}}